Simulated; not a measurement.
{"film": "amorphous In–Ga–Zn oxide (In:Ga:Zn = 5:1:3)", "defect": "one added H", "method": "Plane-wave PAW DFT in VASP 6.6.1, with the potentials In_d, Ga_d_GW, Zn, O and H, at 450 eV, in a periodic amorphous cell of about 72 metal atoms, made self-consistent at the one k-point (¼, ¼, ¼). Each run begins with a rough one in PBEsol, which in a charged cell gives a BRMIX warning, as it starts from neutral atoms. Every run is a single point at a structure that r²SCAN relaxed in our DFT code, in a cell that a learned potential had quenched. A defect's structure is a minimum from a search about one site. It needn't be the lowest there, nor its charge the stable one. The cell has one defect for about 100 O, and a uniform background cancels any charge. Its O are matched to the perfect film's by the least movement, which also names any vacant site, and a distance from the defect is from the nearest of that site and its H. r²SCAN and LAK are meta-GGAs, and HSE06 is a screened hybrid. A quadrupole coupling, as NMR sees it, is C_Q = eQV_zz/h, where V_zz is the largest principal value in size of the electric field gradient at the nucleus, with the atoms at rest and no spin. η is that tensor's asymmetry, from 0 to 1, and near 1 the sign of C_Q means little. Q is 2.85783 for ²H, −25.58 for ¹⁷O, 772 for ¹¹⁵In, 107 for ⁷¹Ga and 122 for ⁶⁷Zn, in mb (Pyykkö, Mol. Phys. 116, 1328, 2018), the last good to 8%. The cores are frozen, so their polarisation is left out. The atoms described are any H, any hydroxyl's O, the nearest metal to any H on metal and, where electrons are trapped, the nearby metal or pair of metals whose spheres gain most s electrons in r²SCAN. Beside an H, those must also match the metals that hold the electrons in our DFT code. If that leaves no O or no metal, the most changed one is added, which is that within 4 Å whose 1s level the defect moves most, up or down. In, Ga and Zn count as bonded to O within 2.65, 2.35 and 2.5 Å, and to H within 2.45, 2.2 and 2.25, and H to O within 1.3.", "film's_making": "The film is modelled by 6 cubic, periodic and stoichiometric cells of 168 atoms, with no surface and no hydrogen of their own. A learned potential cooled each from a melt, at 10 K/ps from 1,900 to 700 K, at no pressure. 2 more of this film's cells were dropped for beginning to crystallise. r²SCAN relaxed the cells to zero pressure, though a cube keeps a shear stress of about 1 GPa, and aged them: it put a vacancy (neutral, and +2) or a proton at each O, or a hydride beside each metal atom, relaxed, undid that and relaxed again, and kept any form that was over 0.04 eV lower with no O–O or metal–metal bond. A wider search can still find lower ones. A sputtered or ALD film isn't made so, and its structure may differ.", "known_errors": "Against PySCF's r²SCAN with all electrons in 11 small molecules, the gradients at In, Ga and Zn were on average 10 to 12% too small with the usual potentials, and 2 to 4% with semicore ones, which free the next s and p shells. With either they were about 4% too small at O, and 3% too large at H. In four cells of amorphous InGaZnO₄, semicore potentials raised In's by 10%, Ga's by 9% and Zn's by 4%. No value here is corrected for that. In five defects' cells with the usual potentials, a cutoff of 600 eV or four k-points moved an element's in r²SCAN by under 1% on average. No larger cell was tried, and no second code has repeated a film.", "lab_check": "Against seven measured couplings of Zn, Ga and O in crystalline oxides and hydroxides, r²SCAN's median miss was 20%, which misses our bar of 15%, LAK's 20% and HSE06's 18%. r²SCAN's were 20 to 26% too small at three Ga, 43% at the one Zn, and up to 17% too large at three O. With semicore potentials, which we tried afterwards, its median miss was 18%. We found none at In or H, or in a film.", "series": "Quadrupole couplings: added H atoms in amorphous In–Ga–Zn oxide (In:Ga:Zn = 5:1:3)", "cell": {"name": "cell 1, site 118", "atoms_with_no_defect": "In40 Ga8 Zn24 O96", "side_Å": 12.89, "film's_density_g/cm³": 6.31}, "charge": "−1", "hydrogen_is": "a hydroxyl", "atoms_within_4_Å_of_the_defect_or_described_below,_by_their_numbers_in_this_cell,_xyz_in_Å": "H 168: 0.00 0.00 0.00; O 74: 0.49 -0.28 0.81; O 101: -0.69 0.07 -1.67; Zn 60: 2.35 -0.21 -0.11; Zn 49: -2.32 0.62 -0.46; O 140: -1.03 2.13 0.65; In 11: 0.30 1.20 2.42; In 17: -0.97 -1.59 1.98; Ga 40: 0.23 -1.34 -2.37; O 80: 1.87 -1.41 -1.53; O 125: -2.72 -0.75 0.86; Zn 50: -0.68 1.62 -2.81; Zn 51: 0.50 3.33 0.35; O 118: -0.31 -3.30 0.84; O 105: -1.38 0.16 3.17; O 113: 3.19 1.43 0.23; O 102: -0.21 -3.10 -1.88; O 165: 2.18 0.27 3.17; In 35: 1.50 -3.53 -0.52; O 106: 1.46 2.94 2.06; In 24: -3.87 0.92 -2.63", "about_this_form": ["In r²SCAN this form's highest filled level lies over the conduction edge or within 0.3 eV of it, so in a larger cell the band may take its electrons.", "Its H is bonded as at charge +1, and metals nearby trap the two further electrons. Except in Ga-rich films with no In, such forms nearly always lie over their site's form at +1 in HSE06, even with the Fermi level at the conduction edge."], "nuclei": [{"nucleus": "²H of atom 168", "is": "a hydroxyl's H", "neighbours_(and_how_many_O_each_metal_has)": "nearest O at 0.987 and 1.81 Å; its O has Zn at 2.07 Å (4 O), In at 2.19 Å (6 O), In at 2.29 Å (6 O)", "C_Q_MHz": {"r²SCAN": 0.228, "LAK": 0.226, "HSE06": 0.229}, "η": {"r²SCAN": 0.06, "LAK": 0.06, "HSE06": 0.06}}, {"nucleus": "¹⁷O of atom 74", "is": "a hydroxyl's O", "neighbours_(and_how_many_O_each_metal_has)": "Zn at 2.07 Å (4 O), In at 2.19 Å (6 O), In at 2.29 Å (6 O); H at 0.987 Å", "from_the_defect_Å": 0.99, "in_the_perfect_film": "Zn at 1.98 Å (4 O), Zn at 2.05 Å (4 O), In at 2.12 Å (5 O), In at 2.20 Å (6 O)", "moved_from_there_Å": 0.15, "in_the_perfect_film_in_r²SCAN": {"C_Q_MHz": 2.43, "η": 0.64}, "C_Q_MHz": {"r²SCAN": -4.74, "LAK": -5.03, "HSE06": -4.76}, "η": {"r²SCAN": 0.56, "LAK": 0.49, "HSE06": 0.57}}, {"nucleus": "¹¹⁵In of atom 24", "is": "a metal with a share of the trapped electrons", "neighbours": "O at 2.22, 2.27, 2.29, 2.31 and 2.31 Å; nearest metal Zn at 2.68 Å", "from_the_defect_Å": 4.77, "in_the_perfect_film": "O at 2.09, 2.15, 2.16, 2.18 and 2.21 Å; nearest metal Zn at 3.00 Å", "moved_from_there_Å": 0.54, "s_electrons_gained_in_r²SCAN": 0.11, "in_the_perfect_film_in_r²SCAN": {"C_Q_MHz": 252, "η": 0.75}, "C_Q_MHz": {"r²SCAN": 224, "LAK": 229, "HSE06": 240}, "η": {"r²SCAN": 0.73, "LAK": 0.81, "HSE06": 0.78}}, {"nucleus": "⁶⁷Zn of atom 49", "is": "a metal with a share of the trapped electrons", "neighbours": "O at 1.95, 2.10 and 2.28 Å; nearest metal In at 2.68 Å", "from_the_defect_Å": 2.45, "in_the_perfect_film": "O at 1.95, 1.95, 1.95 and 2.05 Å; nearest metal In at 2.92 Å", "moved_from_there_Å": 1.09, "s_electrons_gained_in_r²SCAN": 0.08, "in_the_perfect_film_in_r²SCAN": {"C_Q_MHz": 17.3, "η": 0.43}, "C_Q_MHz": {"r²SCAN": -22.5, "LAK": -23.4, "HSE06": -23.5}, "η": {"r²SCAN": 0.5, "LAK": 0.52, "HSE06": 0.52}}], "other_atoms_within_4_Å": {"columns": "the atom (and its neighbours), its distance from the defect in Å, C_Q in MHz in the perfect film in r²SCAN, the same here in r²SCAN, LAK and HSE06, and η here in r²SCAN", "rows": ["O 101 (GaZn2) 1.81 4.48 4.74 4.47 4.94 0.80", "Zn 60 (4 O) 2.36 16.1 -25.3 -25.6 -26.4 0.65", "O 140 (InGaZn2, was GaZn2) 2.46 4.14 -2.93 -2.77 -3.07 0.46", "In 11 (6 O, was 5 O) 2.72 -149 195 192 205 0.97", "In 17 (6 O) 2.72 -159 140 138 145 0.23", "Ga 40 (4 O) 2.73 13.3 13.9 14.0 14.7 0.91", "O 80 (In2GaZn) 2.79 1.77 -1.50 -1.36 -1.55 0.96", "O 125 (In3Zn) 2.95 -2.67 -1.29 -1.16 -1.45 0.98", "Zn 50 (3 O) 3.31 54.2 54.4 55.4 54.7 0.10", "Zn 51 (4 O) 3.39 -18.7 -17.9 -18.0 -19.1 0.48", "O 118 (In3Zn) 3.42 -1.71 -1.77 -1.69 1.84 0.93", "O 105 (In4) 3.46 2.39 2.81 2.55 3.07 0.72", "O 113 (In2Zn2) 3.51 -3.30 -3.08 -2.82 -3.24 0.82", "O 102 (InGa2Zn) 3.63 2.99 3.23 3.03 3.40 0.76", "O 165 (In3Zn, was In3) 3.86 3.69 2.21 2.07 2.36 0.66", "In 35 (6 O) 3.87 102 -96 -94 -100 0.91", "O 106 (In2Zn2) 3.88 -1.85 -2.21 -2.13 -2.33 0.62"]}, "run_times": ["r²SCAN ground state, with core levels and field gradients, in VASP, 2 runs (168 to 169 atoms): 577 to 720 s each on 16 vCPUs (AMD EPYC, Intel Xeon).", "LAK ground state, with core levels and field gradients, in VASP (169 atoms): 735 s on 16 vCPUs (AMD EPYC).", "HSE06 ground state, with core levels and field gradients, in VASP (169 atoms): 3,886 s on 16 vCPUs (AMD EPYC)."]}